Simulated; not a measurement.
{"formula": "SmPS4", "space_group": "I4_1/acd", "property": "orbital make-up of the electronic states", "method": {"name": "r²SCAN, with Löwdin's projections of the states", "program": "our DFT code", "known_error": "In our tests on 61 crystals, our DFT code and VASP agreed within 0.05 eV on a centre and 1 point on a share nine times in ten, but another choice of orbitals often changes a share by 10 to 60% of itself, and typically moves a centre by 0.1 eV, or by 0.3 for an early metal's d and 0.7 for a metal's p."}, "notes": ["Our DFT code projects the states on free atoms' orbitals, made orthogonal by Löwdin's method, and our own script averages over energy, so counts and shares are approximate.", "A shell's centre is the mean energy of the middle 80% of its filled states, over all its element's atoms, and its marks are the means around their 10% and 90% points. Its count includes its share of the bonds, so a formally empty shell has one too.", "Energies are from the valence-band top, and states are counted down to −17 eV. A shell may have gaps between its marks, so its centre is a mean and needn't be a level. Weight in a distant band can pull a mark far out, and the centre too.", "The shares of the highest filled and the lowest empty state are means over any states that are degenerate with them. Those within 0.3 eV can differ, since a flatter band nearby can outweigh that state.", "The rest of the states lies in shells that aren't named, such as most elements' outer s, or in no orbital, as between the atoms. Most metals' empty p shells aren't projected on, so their neighbours' counts and shares take in part of that weight.", "The d shell of Sm is wide enough to take in part of the neighbours' states, so its weight in the filled states can be too high.", "The remaining notes are on the crystal's structure and ground state.", "Sm is calculated as trivalent, with its 4f electrons held in the core, so their moment and levels are left out. Its PAW file is pslibrary's, regenerated with an added f projector that was set by agreement with VASP.", "Sm's empty 4f level may really lie below the conduction band, and narrow the gap.", "The gap in r²SCAN is usually too narrow, unless a real 4f level lies inside it."], "caution": "The crystal's structure or ground state is in some doubt; see the notes after the results.", "structure": {"origin_choice": 2, "cell": {"a": 10.862, "c": 19.283}, "sites": [["Sm", "8a", 0, 0.25, 0.375], ["Sm", "8b", 0, 0.25, 0.125], ["P", "16e", 0.0377, 0, 0.25], ["S", "32g", 0.0666, 0.0027, 0.8378], ["S", "32g", 0.0906, 0.1131, 0.0024]], "relaxed_in": "r²SCAN", "starting_structure": "a measured one from the Crystallography Open Database"}, "values": {"filled_shells": {"Sm 5d": {"electrons_per_atom": 1.7, "centre_eV": null, "lower_mark_eV": null, "upper_mark_eV": -0.7}, "P 3p": {"electrons_per_atom": 2.8, "centre_eV": null, "lower_mark_eV": null, "upper_mark_eV": -4.0}, "S 3p": {"electrons_per_atom": 4.6, "centre_eV": -2.19, "lower_mark_eV": -5.5, "upper_mark_eV": -0.4}}, "shares_within_0.3_eV_of_the_valence_band_top_percent": {"S 3p": 94, "Sm 5d": 4, "the rest": 2}, "shares_within_0.3_eV_of_the_conduction_band_bottom_percent": {"Sm 5d": 50, "S 3p": 22, "P 3p": 2, "the rest": 26}, "shares_of_the_highest_filled_state_percent": {"S 3p": 97, "Sm 5d": 2, "the rest": 1}, "shares_of_the_lowest_empty_state_percent": {"Sm 5d": 51, "S 3p": 21, "P 3p": 2, "the rest": 27}}, "ground_state": {"method": "r²SCAN", "program": "our DFT code", "energy_above_hull_meV_per_atom": 0, "magnetic_order_without_4f_moments": "none"}, "notes_on_the_results": {"notes": ["Part of Sm 5d lies far down, among the s bands, which pull its lower mark down to −11.0 eV, and can pull its centre too, which comes out at −3.02 eV, so neither is given as a value.", "Part of P 3p lies far down, among the s bands, which pull its lower mark down to −12.7 eV, and can pull its centre too, which comes out at −7.51 eV, so neither is given as a value.", "The remaining notes are on the crystal's structure and ground state.", "The crystal's relaxation moved far from the starting structure.", "Learned potentials relaxed some other structures of this formula and put them higher, and DFT didn't calculate them, so one may still be lower."]}, "run_times": {"this_property": ["Our DFT code, r²SCAN single point with density of states (48 atoms, 3×3×3 k-mesh, 6×6×6 k-mesh for the density of states): 99 s on 16 vCPUs (AMD EPYC)."]}}